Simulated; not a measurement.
{"formula": "La3PdAu2Hg2In", "space_group": "Amm2", "property": "plasma frequency and Fermi velocity", "method": {"name": "r²SCAN", "program": "The DFT code and BoltzTraP2 26.3.1", "known_error": "In our tests on 28 metals, its plasma frequencies missed the measured ones by 13% in the median and were mostly too high, most of all in the magnets Fe and FeSn, at 1.7 and 2.6 times the measured."}, "notes": ["BoltzTraP2 interpolated the bands from 175 irreducible k-points. The sums over the Fermi surface are at 300 K, without spin–orbit coupling. The plasma frequency is Drude's, unscreened. All electrons are taken to have one mean free path λ, which isn't calculated. Correlations that make electrons heavier are left out."], "values": {"plasma_frequency_eV": 3.56, "rms_fermi_velocity_1e5_m_per_s": 4.24, "resistivity_times_mean_free_path_1e-16_ohm_m2": 17.7, "lowest_plasma_frequency_eV": 3.03, "highest_plasma_frequency_eV": 4.12, "resistivity_times_mean_free_path_along_best_axis_1e-16_ohm_m2": 13.1, "resistivity_times_mean_free_path_along_worst_axis_1e-16_ohm_m2": 24.2}, "structure": {"cell": {"a": 4.054, "b": 13.962, "c": 7.892}, "sites": [["La", "2a", 0, 0, 0], ["La", "4d", 0, 0.205, 0.4074], ["Pd", "2a", 0, 0, 0.5953], ["Au", "4e", 0.5, 0.1615, 0.1124], ["Hg", "4e", 0.5, 0.1282, 0.7306], ["In", "2b", 0.5, 0, 0.3618]], "relaxed_in": "r²SCAN", "starting_structure": "a calculated one from the Open Quantum Materials Database"}, "ground_state": {"method": "r²SCAN", "program": "dft", "energy_above_hull_meV_per_atom": 0, "magnetic_order": "none"}, "notes_on_the_results": {"notes": ["The plasma frequency is 4.12 eV along a, 3.44 along c and 3.03 along b, with a root mean square of 3.56. On their own k-mesh, these sums have 0.67 states per eV and atom at the Fermi level.", "The resistivity times λ is 13.1 × 10⁻¹⁶ Ω m² along a, 19.4 along c and 24.2 along b, with a harmonic mean of 17.7."]}, "run_times": {"this_property": ["r²SCAN single point with band energies (9 atoms, 210 k-points, bands at 70 k-points): 22 s on 4 vCPUs (AMD EPYC).", "r²SCAN single point with band energies, 2 runs (9 atoms, 210 k-points): 14 s (bands at 175 k-points) and 23 s (bands at 320 k-points) on 16 vCPUs (AMD EPYC).", "BoltzTraP2, band interpolation and Boltzmann transport, 2 runs (9 atoms, 6 bands): 6 s (70 irreducible k-points) and 7 s (175 irreducible k-points) on 4 vCPUs (AMD EPYC).", "Together these used 12 vCPU-minutes."]}}